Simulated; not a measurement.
{"formula": "C2H10Cr2N2O7", "space_group": "C2/c", "property": "band gap under pressure", "method": {"name": "r²SCAN+U+rVV10 (U = 1 eV on Cr), from cells of slightly less and more volume with the shape and atoms relaxed, at 0 K", "program": "dft", "known_error": "In our tests of r²SCAN on nine mostly stiff crystals without moments, the gap's dE/d ln V was on average 1.0 eV from the measured one and its dE/dP 7 meV per GPa, though a soft crystal's error per GPa can be many times that."}, "notes": ["Its molecules, chains or layers are only weakly bound to one another, so the modulus, and any slope per GPa, is rough.", "The remaining notes are on the crystal's structure and ground state.", "In our tests on oxides, the gap in r²SCAN with a U missed measured ones by 0.5 eV on average, and was about as often too wide as too narrow."], "caution": "Some of these results are doubtful; see the notes after them.", "values": {"gap_slope_with_pressure_meV_per_GPa": -31.5, "gap_slope_with_log_volume_eV": 0.88, "least_direct_gap_slope_with_log_volume_eV": 0.59, "hydrostatic_bulk_modulus_GPa": 28.0}, "structure": {"cell": {"a": 13.361, "b": 7.654, "c": 8.427, "beta": 109.1}, "sites": [["N", "8f", 0.1468, 0.0825, 0.2857], ["H", "8f", 0.0493, 0.0355, 0.9029], ["H", "8f", 0.0484, 0.1976, 0.4055], ["H", "8f", 0.1565, 0.0358, 0.7334], ["H", "8f", 0.1482, 0.1823, 0.2042], ["H", "8f", 0.2108, 0.0971, 0.3948], ["Cr", "8f", 0.1219, 0.4134, 0.8435], ["C", "8f", 0.0478, 0.0823, 0.3292], ["O", "4e", 0, 0.4793, 0.25], ["O", "8f", 0.1192, 0.3104, 0.0082], ["O", "8f", 0.139, 0.2777, 0.7091], ["O", "8f", 0.2139, 0.4404, 0.3923]], "relaxed_in": "r²SCAN+U+rVV10 (U = 1 eV on Cr)", "starting_structure": "a measured one from the Crystallography Open Database"}, "ground_state": {"method": "r²SCAN+U+rVV10", "program": "dft", "energy_above_hull_meV_per_atom": 317, "band_gap_eV": 3.03, "magnetic_order": "none"}, "notes_on_the_results": {"notes": ["With 2% less and more volume (steps of 0.02 in ln V), and the shape and atoms relaxed, the pressure changes by +0.60 and −0.52 GPa, which is a bulk modulus of 28.0 GPa. Each 1% of volume changes a by 0.13%, b by 0.31% and c by 0.59%, and the angles too.", "The r²SCAN+U+rVV10 gap changes by −18 meV when squeezed and by +17 meV when stretched, so dE/d ln V is 0.88 eV and dE/dP is −31.5 meV per GPa.", "The least direct gap changes by −13 meV when squeezed and by +11 meV when stretched, so its dE/d ln V is 0.59 eV and its dE/dP is −21.1 meV per GPa.", "A slope of under 1 eV in the volume is within the method's error, so even its sign is unsure.", "The remaining notes are on the crystal's structure and ground state.", "Its volume ends 6% smaller than in the measured structure from which it began. The calculation leaves out thermal and zero-point expansion."]}, "run_times": {"this_property": ["r²SCAN+U+rVV10 relaxation in a fixed cell, 7 runs (46 atoms, 100 k-points): from 37 s (1 step) to 1.8 min (8 steps) on 16 vCPUs (Intel Xeon), summing to 7.9 min.", "r²SCAN+U+rVV10 single point with band energies, 3 runs (46 atoms, 100 k-points, bands at 35 k-points): 24 to 30 s each on 16 vCPUs (Intel Xeon), summing to 83 s.", "Together these used 2.5 vCPU-hours."]}}